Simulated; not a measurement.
{"subject": "A step of wet etching: the Si–O bond of Si(OH)F₂–OSiH₃, attacked in water by NH₂O⁻, with 3 further water molecules", "context": "The cluster is a free molecule that stands for one site of SiO₂, with no lattice to hold it. The etchant is met in alkalis with hydroxylamine. Clusters and etchants are crossed systematically, so this needn't be a workable etch, and one step's rate isn't a film's etch rate.", "cluster_smiles": "O[Si:1](F)(F)[O:2][SiH3]", "etchant_smiles": "[O-:3]N", "numbered_atoms": "1 is the centre, 2 leaves it, and 3 or an atom like it attacks. Protons on N, O, S and halogens are free to move, so the names are of the starting forms.", "total_charge": -1, "method": {"search": "A learned potential (OrbMol-v2), with a correction for the solvent that we fitted to DFT, searched at random for the complexes, intermediates and saddles, with protons passing directly or by way of the other molecules. It kept only paths on which the named etchant breaks the named bond, though a water may bind the centre too, and which leave the cluster's other bonds whole. So an attack by another of the molecules, on another bond or on a capping group may be faster. Most of that search ran on a quicker network that we taught to copy the potential, which then refined the lowest. All structures are closed shells, so no path by way of radicals, or of the solid's own electrons and holes, was searched.", "structures_and_vibrations": "B3LYP-D4 in PySCF, in a C-PCM continuum of water with SMD's radii (but at least 2 Å for metals), then converged the lowest candidates, followed each saddle downhill to both its ends by relaxations in short steps, and gave the vibrations, by differences of its forces. Its basis is def2-SVP on H to F, and def2-TZVP on heavier atoms without the main groups' f functions, with diffuse functions on N, chalcogens and halogens. Every structure, vibration and energy here is from DFT or beyond. ", "energies": "Final energies are single points by PySCF, in the def2-TZVPD basis with density fitting, in SMD's continuum of water at 25 °C, with SMD18's radii for Br and I and at least 2 Å for each metal. Elements past Kr have def2's scalar-relativistic core potentials, and there is no other relativity, no spin–orbit coupling and no counterpoise correction. The second continuum is C-PCM, with 1.2 times the van der Waals radii (1.32 Å for H, and at least 2.4 Å for metals) and no surface tensions. The values in a vacuum are on the same structures. There most ions with two or more negative charges don't bind their last electrons, which only the basis holds in. CCSD(T) is a composite estimate of its basis limit in a vacuum, with ωB97M-V's solvation energy added: Hartree–Fock in quadruple zeta, MP2's correlation extrapolated from triple and quadruple zeta (both by PySCF), and Psi4's DLPNO-CCSD(T) less its local MP2 in triple zeta, with its normal cut-offs, but for a tight one on pairs and looser ones on triples. The bases are jun-cc-pV(n+d)Z for H, B to F and Al to Cl, cc-pwCVnZ for the d block, and aug-cc-pwCVnZ less its highest diffuse shell for the heavier p block, with core potentials from Cu on. The d block's outer cores and the heavier p block's d shells are correlated, and other cores are frozen. On 14 small reactions of ours, the local approximation was 0.014 eV (0.6% of their mean size) from canonical CCSD(T) on average, and at most 0.04 eV (3%), and bound every complex a little too weakly.", "charges_and_bond_orders": "Charges, Wiberg's bond orders (both in intrinsic atomic orbitals) and frontier levels are ωB97M-V's in SMD. Atoms are numbered by their lines in that point's own structure, and angles are in degrees.", "free_energies": "A free energy adds to each method's energy the zero-point and thermal terms of a rigid rotor and harmonic oscillator, with Grimme's free-rotor entropy for soft modes, at 1 mol/L. Each state is the lowest arrangement that was found for it, with no symmetry number or entropy of conformers, so values are for one bond. Changes of conformer and of hydrogen bonds, the moves of protons away from an intermediate's centre or within the reactants' and products' complexes, and a metal's uptake of water are all taken to be fast.", "barriers_and_rates": "The barrier is the largest rise in free energy along the path, from the separate reactants, their complex, or any intermediate that is reached before that rise's top. B3LYP-D4, with estimated thermal terms, judges which minima off the path are so reached. But where such a minimum seemed deep enough to raise the barrier, and its way in lay within about 30 kJ/mol of that top, ωB97M-V at 25 °C settles it for all methods. Every method's barrier is along the path that is lowest by ωB97M-V, which needn't be its own lowest. Rates are Eyring's, with no tunnelling or recrossing. The continuum is that of pure water at 25 °C at every temperature, which is a rough stand-in for a hot or concentrated bath, and its own entropy is counted in the energy. Bringing molecules together costs a gas's entropy here, so a barrier from the separate reactants probably grows too fast with temperature, by roughly 15 kJ/mol in 100 K, and these rates give no reliable activation energy."}, "known_errors": "These calculations missed their check against measurements, in every method. On 31 measured rates of molecules in water, ωB97M-V's barriers are 13 kJ/mol (17%) off on average, which is over a hundredfold in rate. It orders 49 of 53 clearly different pairs of molecules' rates rightly, but its differences are about as far off as the measured ones are large. Against 19 etch rates of Si, Ge and their compounds, each taken as one site's barrier, it's 27 kJ/mol (30%) off, and orders only 16 of 21 clear pairs rightly, so it doesn't predict selectivities. Its 22 activation energies are 30 kJ/mol (51%) too low on average. No molecule tested an oxidation, fluoride's attack on Si, or any bond of Si or Ge but Si–O, and nothing tested HfO₂, ZrO₂, a low-k film or any III–V compound but AlN. For Si–O bonds, ωB97M-V's barriers are 13 kJ/mol (19%) too high on average for four methylsiloxanes with H₃O⁺ and OH⁻, but 30 (30%) too low against six etch rates of silica. In our own tests, three new searches in place of the one, with an earlier and less thorough way of following them up, moved 102 barriers by 4 kJ/mol (6%) on average, 13 of them by over 10, and by at most 26. Converging and vibrating the structures again in a triple-zeta basis on every atom moved 21 smaller cases' barriers by 1.2 kJ/mol (1.4%) on average, and by at most 4. The forces leave out the grid's response. Adding it, on a finer grid, moved 34 structures' free energies by 0.3 kJ/mol on average (0.4% of a typical barrier), and by at most 3.", "separate_reactants": {"about": "The zero of every level is the cluster alone at 1 mol/L, and the etchant together with its waters at 1 mol/L, each in the continuum. The etchant's waters are arranged as in a further search, for forms with fewer hydrogen bonds, whose softer vibrations lower the free energy. ", "cluster": {"centre": "Si2", "centre's_charge": 2.09, "centre's_neighbours": [{"atoms": "Si2–O5", "group": "O(Si), which leaves", "length_ang": 1.585, "bond_order": 0.78, "charge": -1.02, "hydrogen_bonds_accepted": 0}, {"atoms": "Si2–O1", "group": "OH", "length_ang": 1.609, "bond_order": 0.79, "charge": -0.91, "hydrogen_bonds_accepted": 0, "angle_from_the_leaving_atom": 111}, {"atoms": "Si2–F3", "group": "F", "length_ang": 1.598, "bond_order": 0.64, "charge": -0.58, "hydrogen_bonds_accepted": 0, "angle_from_the_leaving_atom": 110}, {"atoms": "Si2–F4", "group": "F", "length_ang": 1.598, "bond_order": 0.64, "charge": -0.58, "hydrogen_bonds_accepted": 0, "angle_from_the_leaving_atom": 110}], "highest_filled_eV": -11.554, "lowest_empty_eV": 0.622, "imaginary_modes_counted_as_real_per_cm": ["61i"]}, "etchant_with_its_waters": {"molecules": "H₂NO⁻ + 3 H₂O", "highest_filled_eV": -8.154, "imaginary_modes_counted_as_real_per_cm": ["20i"]}}, "mechanism": "associative: the centre takes a new group, and the bond breaks afterwards", "lowest_path_found": [{"point": "the reactants' complex", "molecules": "Si₂H₃O₂F₂⁻ + H₃NO + 3 H₂O", "free_energy_at_25_C_kJ_per_mol": {"ωB97M-V": -35.7, "PBE0-D3(BJ)": -36.4, "r²SCAN-D4": -36.1, "LC-ωPBE-D3(BJ)": -31.3, "CCSD(T)": -33.9, "ωB97M-V in C-PCM": -42.2}, "energy_without_thermal_terms_by_ωB97M-V_kJ_per_mol": -111.3, "centre": "Si2", "centre's_charge": 2.0, "centre's_neighbours": [{"atoms": "Si2–O5", "group": "O(Si), which leaves", "length_ang": 1.621, "bond_order": 0.72, "charge": -1.03, "hydrogen_bonds_accepted": 0}, {"atoms": "Si2–O1", "group": "O", "length_ang": 1.565, "bond_order": 1.0, "charge": -1.05, "hydrogen_bonds_accepted": 3, "angle_from_the_leaving_atom": 117}, {"atoms": "Si2–F3", "group": "F", "length_ang": 1.617, "bond_order": 0.61, "charge": -0.59, "hydrogen_bonds_accepted": 0, "angle_from_the_leaving_atom": 105}, {"atoms": "Si2–F4", "group": "F", "length_ang": 1.618, "bond_order": 0.61, "charge": -0.59, "hydrogen_bonds_accepted": 0, "angle_from_the_leaving_atom": 105}]}, {"point": "saddle 1", "what": "Between the two ends of its descents, Si2–O11 forms, H12 moves from N8 to O1 and H22 moves from O11 to O7.", "unstable_mode_per_cm": "604i", "that_mode_mostly_changes": ["O7–H22", "O11–H22"], "free_energy_at_25_C_kJ_per_mol": {"ωB97M-V": 7.2, "PBE0-D3(BJ)": 1.9, "r²SCAN-D4": -5.5, "LC-ωPBE-D3(BJ)": 4.2, "CCSD(T)": 20.3, "ωB97M-V in C-PCM": 6.3}, "energy_without_thermal_terms_by_ωB97M-V_kJ_per_mol": -68.3, "centre": "Si2", "centre's_charge": 1.92, "centre's_neighbours": [{"atoms": "Si2–O5", "group": "O(Si), which leaves", "length_ang": 1.665, "bond_order": 0.66, "charge": -1.03, "hydrogen_bonds_accepted": 0}, {"atoms": "Si2–O1", "group": "O", "length_ang": 1.604, "bond_order": 0.9, "charge": -1.07, "hydrogen_bonds_accepted": 2, "angle_from_the_leaving_atom": 122}, {"atoms": "Si2–F3", "group": "F", "length_ang": 1.704, "bond_order": 0.51, "charge": -0.66, "hydrogen_bonds_accepted": 0, "angle_from_the_leaving_atom": 91}, {"atoms": "Si2–F4", "group": "F", "length_ang": 1.653, "bond_order": 0.57, "charge": -0.61, "hydrogen_bonds_accepted": 0, "angle_from_the_leaving_atom": 116}, {"atoms": "Si2–O11", "group": "OH₂", "length_ang": 1.973, "bond_order": 0.36, "charge": -0.78, "hydrogen_bonds_accepted": 0, "angle_from_the_leaving_atom": 87}], "other_changing_bonds": [{"atoms": "O1–H12", "length_ang": 1.37, "bond_order": 0.28}, {"atoms": "O7–H22", "length_ang": 1.253, "bond_order": 0.39}, {"atoms": "N8–H12", "length_ang": 1.158, "bond_order": 0.58}, {"atoms": "O11–H22", "length_ang": 1.166, "bond_order": 0.47}]}, {"point": "intermediate 1", "what": "an adduct", "molecules": "Si₂H₅O₃F₂⁻ + H₃NO + 2 H₂O", "free_energy_at_25_C_kJ_per_mol": {"ωB97M-V": -59.2, "PBE0-D3(BJ)": -49.5, "r²SCAN-D4": -55.5, "LC-ωPBE-D3(BJ)": -52.5, "CCSD(T)": -50.7, "ωB97M-V in C-PCM": -61.4}, "energy_without_thermal_terms_by_ωB97M-V_kJ_per_mol": -150.7, "centre": "Si2", "centre's_charge": 1.93, "centre's_neighbours": [{"atoms": "Si2–O5", "group": "O(Si), which leaves", "length_ang": 1.666, "bond_order": 0.68, "charge": -1.02, "hydrogen_bonds_accepted": 0}, {"atoms": "Si2–O1", "group": "OH", "length_ang": 1.686, "bond_order": 0.67, "charge": -0.89, "hydrogen_bonds_accepted": 1, "angle_from_the_leaving_atom": 120}, {"atoms": "Si2–F3", "group": "F", "length_ang": 1.771, "bond_order": 0.43, "charge": -0.62, "hydrogen_bonds_accepted": 1, "angle_from_the_leaving_atom": 89}, {"atoms": "Si2–F4", "group": "F", "length_ang": 1.706, "bond_order": 0.5, "charge": -0.66, "hydrogen_bonds_accepted": 0, "angle_from_the_leaving_atom": 91}, {"atoms": "Si2–O9", "group": "OH", "length_ang": 1.664, "bond_order": 0.72, "charge": -0.92, "hydrogen_bonds_accepted": 1, "angle_from_the_leaving_atom": 120}]}, {"point": "saddle 2", "what": "Between the two ends of its descents, Si2–O7 forms.", "unstable_mode_per_cm": "102i", "that_mode_mostly_changes": ["Si2–O7"], "free_energy_at_25_C_kJ_per_mol": {"ωB97M-V": -14.2, "PBE0-D3(BJ)": -2.4, "r²SCAN-D4": -12.3, "LC-ωPBE-D3(BJ)": -9.3, "CCSD(T)": -0.7, "ωB97M-V in C-PCM": -7.4}, "energy_without_thermal_terms_by_ωB97M-V_kJ_per_mol": -97.5, "centre": "Si2", "centre's_charge": 1.9, "centre's_neighbours": [{"atoms": "Si2–O5", "group": "O(Si), which leaves", "length_ang": 1.695, "bond_order": 0.61, "charge": -1.04, "hydrogen_bonds_accepted": 0}, {"atoms": "Si2–O1", "group": "OH", "length_ang": 1.71, "bond_order": 0.64, "charge": -0.93, "hydrogen_bonds_accepted": 0, "angle_from_the_leaving_atom": 102}, {"atoms": "Si2–F3", "group": "F", "length_ang": 1.717, "bond_order": 0.49, "charge": -0.64, "hydrogen_bonds_accepted": 1, "angle_from_the_leaving_atom": 96}, {"atoms": "Si2–F4", "group": "F", "length_ang": 1.704, "bond_order": 0.5, "charge": -0.65, "hydrogen_bonds_accepted": 0, "angle_from_the_leaving_atom": 97}, {"atoms": "Si2–O7", "group": "O(N)", "length_ang": 2.489, "bond_order": 0.16, "charge": -0.61, "hydrogen_bonds_accepted": 2, "angle_from_the_leaving_atom": 178}, {"atoms": "Si2–O11", "group": "OH", "length_ang": 1.725, "bond_order": 0.63, "charge": -0.9, "hydrogen_bonds_accepted": 1, "angle_from_the_leaving_atom": 100}], "other_imaginary_modes_counted_as_real_per_cm": ["11i"]}, {"point": "intermediate 2", "what": "an adduct", "molecules": "Si₂H₈NO₄F₂⁻ + 2 H₂O", "free_energy_at_25_C_kJ_per_mol": {"ωB97M-V": -26.4, "PBE0-D3(BJ)": -15.7, "r²SCAN-D4": -23.5, "LC-ωPBE-D3(BJ)": -24.4, "CCSD(T)": -11.9, "ωB97M-V in C-PCM": -25.9}, "energy_without_thermal_terms_by_ωB97M-V_kJ_per_mol": -116.0, "centre": "Si2", "centre's_charge": 1.87, "centre's_neighbours": [{"atoms": "Si2–O5", "group": "O(Si), which leaves", "length_ang": 1.763, "bond_order": 0.53, "charge": -1.02, "hydrogen_bonds_accepted": 0}, {"atoms": "Si2–O1", "group": "OH", "length_ang": 1.746, "bond_order": 0.59, "charge": -0.96, "hydrogen_bonds_accepted": 0, "angle_from_the_leaving_atom": 176}, {"atoms": "Si2–F3", "group": "F", "length_ang": 1.732, "bond_order": 0.47, "charge": -0.65, "hydrogen_bonds_accepted": 0, "angle_from_the_leaving_atom": 91}, {"atoms": "Si2–F4", "group": "F", "length_ang": 1.741, "bond_order": 0.48, "charge": -0.67, "hydrogen_bonds_accepted": 0, "angle_from_the_leaving_atom": 90}, {"atoms": "Si2–O7", "group": "O(N)", "length_ang": 1.876, "bond_order": 0.44, "charge": -0.65, "hydrogen_bonds_accepted": 0, "angle_from_the_leaving_atom": 88}, {"atoms": "Si2–O9", "group": "OH", "length_ang": 1.768, "bond_order": 0.54, "charge": -0.9, "hydrogen_bonds_accepted": 1, "angle_from_the_leaving_atom": 89}]}, {"point": "saddle 3", "what": "Between the two ends of its descents, Si2–O5 breaks.", "unstable_mode_per_cm": "73i", "that_mode_mostly_changes": ["Si2–O5"], "free_energy_at_25_C_kJ_per_mol": {"ωB97M-V": 14.9, "PBE0-D3(BJ)": 20.4, "r²SCAN-D4": 10.6, "LC-ωPBE-D3(BJ)": 17.6, "CCSD(T)": 26.6, "ωB97M-V in C-PCM": 15.7}, "energy_without_thermal_terms_by_ωB97M-V_kJ_per_mol": -72.2, "centre": "Si2", "centre's_charge": 1.92, "centre's_neighbours": [{"atoms": "Si2–O5", "group": "O(Si), which leaves", "length_ang": 2.77, "bond_order": 0.09, "charge": -1.04, "hydrogen_bonds_accepted": 2}, {"atoms": "Si2–O1", "group": "OH", "length_ang": 1.701, "bond_order": 0.65, "charge": -0.94, "hydrogen_bonds_accepted": 0, "angle_from_the_leaving_atom": 83}, {"atoms": "Si2–F3", "group": "F", "length_ang": 1.69, "bond_order": 0.53, "charge": -0.63, "hydrogen_bonds_accepted": 0, "angle_from_the_leaving_atom": 82}, {"atoms": "Si2–F4", "group": "F", "length_ang": 1.649, "bond_order": 0.56, "charge": -0.62, "hydrogen_bonds_accepted": 0, "angle_from_the_leaving_atom": 169}, {"atoms": "Si2–O7", "group": "O(N)", "length_ang": 1.8, "bond_order": 0.52, "charge": -0.6, "hydrogen_bonds_accepted": 1, "angle_from_the_leaving_atom": 74}, {"atoms": "Si2–O9", "group": "OH", "length_ang": 1.698, "bond_order": 0.67, "charge": -0.93, "hydrogen_bonds_accepted": 0, "angle_from_the_leaving_atom": 86}]}, {"point": "the products' complex", "molecules": "SiH₄NO₃F₂⁻ + SiH₄O + 2 H₂O", "free_energy_at_25_C_kJ_per_mol": {"ωB97M-V": -31.8, "PBE0-D3(BJ)": -25.6, "r²SCAN-D4": -31.1, "LC-ωPBE-D3(BJ)": -28.3, "CCSD(T)": -24.7, "ωB97M-V in C-PCM": -32.6}, "energy_without_thermal_terms_by_ωB97M-V_kJ_per_mol": -114.5, "centre": "Si2", "centre's_charge": 1.95, "centre's_neighbours": [{"atoms": "Si2–O5", "group": "OH(Si), which leaves", "length_ang": 3.8, "bond_order": 0, "charge": -0.92, "hydrogen_bonds_accepted": 1}, {"atoms": "Si2–O1", "group": "OH", "length_ang": 1.673, "bond_order": 0.7, "charge": -0.92, "hydrogen_bonds_accepted": 0}, {"atoms": "Si2–F3", "group": "F", "length_ang": 1.654, "bond_order": 0.57, "charge": -0.6, "hydrogen_bonds_accepted": 0}, {"atoms": "Si2–F4", "group": "F", "length_ang": 1.712, "bond_order": 0.5, "charge": -0.66, "hydrogen_bonds_accepted": 0}, {"atoms": "Si2–O7", "group": "O(N)", "length_ang": 1.76, "bond_order": 0.55, "charge": -0.69, "hydrogen_bonds_accepted": 0}, {"atoms": "Si2–O9", "group": "OH", "length_ang": 1.68, "bond_order": 0.68, "charge": -0.89, "hydrogen_bonds_accepted": 1}]}], "barrier": {"at_25_C_kJ_per_mol": {"ωB97M-V": 74.1, "PBE0-D3(BJ)": 70.0, "r²SCAN-D4": 66.1, "LC-ωPBE-D3(BJ)": 70.0, "CCSD(T)": 77.2, "ωB97M-V in C-PCM": 77.1}, "range_over_the_methods_kJ_per_mol": 11.1, "that_range_as_percent_of_ωB97M-V's_barrier": 15, "by_ωB97M-V_it_runs": "from intermediate 1 to saddle 3", "its_parts_by_ωB97M-V_kJ_per_mol": {"energy_in_a_vacuum": 118.9, "the_continuum": -40.4, "zero_point_energy": -6.7, "thermal_enthalpy": -1.8, "minus_T_times_entropy": 4.2}, "the_same_rise_by_the_structures'_B3LYP-D4_kJ_per_mol": 74.5}, "rates": [{"celsius": 25, "barrier_by_ωB97M-V_kJ_per_mol": 74.1, "log10_of_the_rate_per_second_with_1_mol_per_L_of_etchant": {"ωB97M-V": -0.2, "PBE0-D3(BJ)": 0.5, "r²SCAN-D4": 1.2, "LC-ωPBE-D3(BJ)": 0.5, "CCSD(T)": -0.7, "ωB97M-V in C-PCM": -0.7}, "log10_of_the_dilute_rate_constant_from_the_separate_reactants_by_ωB97M-V_L_per_mol_s": "so high that the reactants' meeting would limit it"}, {"celsius": 80, "barrier_by_ωB97M-V_kJ_per_mol": 74.9, "log10_of_the_rate_per_second_with_1_mol_per_L_of_etchant": {"ωB97M-V": 1.8, "PBE0-D3(BJ)": 2.4, "r²SCAN-D4": 3.0, "LC-ωPBE-D3(BJ)": 2.4, "CCSD(T)": 1.3, "ωB97M-V in C-PCM": 1.3}}], "another_path": {"mechanism": "associative: the centre takes a new group, and the bond breaks afterwards", "points": ["the reactants' complex", {"point": "saddle 4", "what": "Between the two ends of its descents, Si2–O7 forms and H12 moves from N8 to O1.", "unstable_mode_per_cm": "84i", "that_mode_mostly_changes": ["Si2–O7", "N8–H12"], "free_energy_at_25_C_kJ_per_mol": {"ωB97M-V": -2.4, "PBE0-D3(BJ)": -3.1, "r²SCAN-D4": -10.7, "LC-ωPBE-D3(BJ)": 1.8, "CCSD(T)": 5.1, "ωB97M-V in C-PCM": -2.7}, "energy_without_thermal_terms_by_ωB97M-V_kJ_per_mol": -79.8, "centre": "Si2", "centre's_charge": 2.01, "centre's_neighbours": [{"atoms": "Si2–O5", "group": "O(Si), which leaves", "length_ang": 1.618, "bond_order": 0.73, "charge": -1.02, "hydrogen_bonds_accepted": 0}, {"atoms": "Si2–O1", "group": "OH", "length_ang": 1.598, "bond_order": 0.87, "charge": -0.98, "hydrogen_bonds_accepted": 0, "angle_from_the_leaving_atom": 120}, {"atoms": "Si2–F3", "group": "F", "length_ang": 1.622, "bond_order": 0.6, "charge": -0.6, "hydrogen_bonds_accepted": 0, "angle_from_the_leaving_atom": 103}, {"atoms": "Si2–F4", "group": "F", "length_ang": 1.61, "bond_order": 0.61, "charge": -0.59, "hydrogen_bonds_accepted": 0, "angle_from_the_leaving_atom": 111}, {"atoms": "Si2–O7", "group": "O(N)", "length_ang": 2.66, "bond_order": 0.1, "charge": -0.64, "hydrogen_bonds_accepted": 2, "angle_from_the_leaving_atom": 76}], "other_changing_bonds": [{"atoms": "O1–H12", "length_ang": 1.083, "bond_order": 0.56}, {"atoms": "N8–H12", "length_ang": 1.457, "bond_order": 0.28}]}, {"point": "intermediate 3", "what": "an adduct", "molecules": "Si₂H₆NO₃F₂⁻ + 3 H₂O", "free_energy_at_25_C_kJ_per_mol": {"ωB97M-V": -45.3, "PBE0-D3(BJ)": -35.9, "r²SCAN-D4": -41.8, "LC-ωPBE-D3(BJ)": -39.3, "CCSD(T)": -39.5, "ωB97M-V in C-PCM": -44.7}, "energy_without_thermal_terms_by_ωB97M-V_kJ_per_mol": -131.7, "centre": "Si2", "centre's_charge": 1.93, "centre's_neighbours": [{"atoms": "Si2–O5", "group": "O(Si), which leaves", "length_ang": 1.676, "bond_order": 0.65, "charge": -1.01, "hydrogen_bonds_accepted": 1}, {"atoms": "Si2–O1", "group": "OH", "length_ang": 1.671, "bond_order": 0.72, "charge": -0.92, "hydrogen_bonds_accepted": 0, "angle_from_the_leaving_atom": 120}, {"atoms": "Si2–F3", "group": "F", "length_ang": 1.723, "bond_order": 0.47, "charge": -0.64, "hydrogen_bonds_accepted": 0, "angle_from_the_leaving_atom": 91}, {"atoms": "Si2–F4", "group": "F", "length_ang": 1.696, "bond_order": 0.5, "charge": -0.64, "hydrogen_bonds_accepted": 0, "angle_from_the_leaving_atom": 91}, {"atoms": "Si2–O7", "group": "O(N)", "length_ang": 1.701, "bond_order": 0.64, "charge": -0.63, "hydrogen_bonds_accepted": 1, "angle_from_the_leaving_atom": 118}]}, {"point": "saddle 5", "what": "Between the two ends of its descents, Si2–O5 breaks.", "unstable_mode_per_cm": "73i", "that_mode_mostly_changes": ["Si2–O5"], "free_energy_at_25_C_kJ_per_mol": {"ωB97M-V": 37.8, "PBE0-D3(BJ)": 34.9, "r²SCAN-D4": 27.9, "LC-ωPBE-D3(BJ)": 45.1, "CCSD(T)": 45.6, "ωB97M-V in C-PCM": 30.3}, "energy_without_thermal_terms_by_ωB97M-V_kJ_per_mol": -41.9, "centre": "Si2", "centre's_charge": 2.02, "centre's_neighbours": [{"atoms": "Si2–O5", "group": "O(Si), which leaves", "length_ang": 2.798, "bond_order": 0.09, "charge": -1.07, "hydrogen_bonds_accepted": 2}, {"atoms": "Si2–O1", "group": "OH", "length_ang": 1.593, "bond_order": 0.85, "charge": -0.94, "hydrogen_bonds_accepted": 0, "angle_from_the_leaving_atom": 82}, {"atoms": "Si2–F3", "group": "F", "length_ang": 1.618, "bond_order": 0.6, "charge": -0.6, "hydrogen_bonds_accepted": 0, "angle_from_the_leaving_atom": 171}, {"atoms": "Si2–F4", "group": "F", "length_ang": 1.605, "bond_order": 0.62, "charge": -0.57, "hydrogen_bonds_accepted": 0, "angle_from_the_leaving_atom": 74}, {"atoms": "Si2–O7", "group": "O(N)", "length_ang": 1.632, "bond_order": 0.75, "charge": -0.66, "hydrogen_bonds_accepted": 0, "angle_from_the_leaving_atom": 79}]}, "the products' complex"], "barrier_at_25_C_kJ_per_mol": {"ωB97M-V": 97.0, "PBE0-D3(BJ)": 84.5, "r²SCAN-D4": 83.4, "LC-ωPBE-D3(BJ)": 97.6, "CCSD(T)": 96.2, "ωB97M-V in C-PCM": 91.7}}, "net_reaction": {"about": "That bond's reaction with the neutral reagent, between separate molecules in the continuum with no explicit water, each at 1 mol/L but for water, which is pure. Against eight measured equilibria, ωB97M-V's net reactions are 28 kJ/mol (109%) too favourable for the four in which HF replaces a borate's OH, and 6 (47%) off on average for the rest.", "smiles": "NO + O[Si](F)(F)O[SiH3] >> NO[Si](O)(F)F + O[SiH3]", "free_energy_at_25_C_kJ_per_mol": {"ωB97M-V": 20.2, "PBE0-D3(BJ)": 22.2, "r²SCAN-D4": 18.4, "LC-ωPBE-D3(BJ)": 24.6, "CCSD(T)": 21.5, "ωB97M-V in C-PCM": 23.7}, "energy_without_thermal_terms_by_ωB97M-V_kJ_per_mol": 22.6}, "other_saddles_or_held_points": {"about": "These are the structures' own B3LYP-D4 energies, with no thermal terms, above the reactants' complex. None is on the paths above.", "list": [{"between": ["intermediate 3", "an adduct"], "is_a_saddle": true, "energy_kJ_per_mol": 43.9, "changing_bonds_ang": ["Si–O 2.42"]}, {"between": ["the products' complex", "an adduct"], "is_a_saddle": true, "energy_kJ_per_mol": 83.8, "changing_bonds_ang": ["O–H 1.44", "Si–O 1.83", "O–H 1.44", "O–H 1.06", "O–H 1.28", "O–H 1.15", "O–H 1.06"]}]}, "starts_in_the_search": 9210, "series": ["Si–OSiH₃, with OH or F on the centre, in which what changes is the number of F groups on the centre", "Si(OH)F₂–OSiH₃ with each etchant"], "structures_ang": {"the separate cluster": ["O -1.799 0.250 1.042", "Si -0.204 0.268 1.256", "F 0.288 1.692 1.790", "F 0.234 -0.749 2.408", "O 0.548 -0.094 -0.092", "Si 0.784 -0.392 -1.704", "H -2.414 0.453 1.764", "H -0.520 -0.711 -2.328", "H 1.712 -1.537 -1.819", "H 1.371 0.819 -2.318"], "the reactants' complex": ["O -0.492 0.281 -0.496", "Si -1.854 -0.105 -1.163", "F -1.718 -0.387 -2.750", "F -2.935 1.098 -1.130", "O -2.630 -1.395 -0.562", "Si -2.665 -2.575 0.590", "O 1.684 0.556 -1.996", "N 2.820 0.795 -1.165", "O 2.381 1.211 1.581", "O -0.225 2.255 1.293", "O 0.831 -1.203 1.378", "H -0.377 1.557 0.597", "H -2.603 -1.966 1.939", "H -1.518 -3.494 0.403", "H -3.936 -3.317 0.429", "H 3.455 0.004 -1.319", "H 3.291 1.609 -1.571", "H 2.554 1.076 0.610", "H 1.468 -0.504 1.630", "H 1.518 1.682 1.590", "H -0.245 3.096 0.814", "H 0.900 0.472 -1.383", "H 0.297 -0.747 0.683"], "saddle 1": ["O 0.147 0.975 1.509", "Si 0.565 -0.533 1.862", "F 1.653 -0.164 3.120", "F -0.306 -1.461 2.916", "O 1.754 -1.333 1.014", "Si 1.811 -2.185 -0.390", "O -2.011 0.387 -0.688", "N -1.942 1.481 0.194", "O 1.516 1.983 -0.635", "O -0.244 0.988 -2.641", "O -0.710 -1.241 0.534", "H -1.012 1.319 0.864", "H 3.242 -2.530 -0.602", "H 1.045 -3.454 -0.310", "H 1.351 -1.400 -1.558", "H -1.851 2.352 -0.345", "H -2.806 1.546 0.746", "H 0.956 1.673 -1.379", "H 1.064 1.621 0.170", "H -0.644 1.680 -3.187", "H -0.943 0.747 -1.975", "H -1.362 -0.497 -0.083", "H -1.275 -1.954 0.865"], "intermediate 1": ["O -0.995 1.587 0.752", "Si -0.216 0.192 1.290", "F -1.019 -0.643 -0.050", "F 0.513 1.041 2.577", "O -0.986 -0.827 2.361", "Si -2.025 -2.090 2.196", "O 0.041 -0.629 -2.475", "N 1.320 -1.030 -1.972", "O 1.280 -0.208 0.683", "O 2.439 2.126 -0.479", "O -0.075 2.237 -1.837", "H -0.495 2.053 -0.967", "H -2.325 -2.581 3.564", "H -3.298 -1.681 1.553", "H -1.423 -3.203 1.420", "H -0.794 2.360 1.300", "H 1.997 -0.415 -2.433", "H 1.646 2.281 -1.036", "H 1.298 -0.640 -0.214", "H 2.181 1.332 0.035", "H 1.492 -1.972 -2.340", "H -0.526 -0.647 -1.671", "H -0.030 1.357 -2.258"], "saddle 2": ["O -1.097 -0.816 -0.617", "Si 0.544 -0.340 -0.595", "F 0.103 0.976 -1.607", "F 0.872 -1.414 0.686", "O 1.205 -1.293 -1.832", "Si 0.576 -2.444 -2.801", "O -0.399 0.993 1.283", "N 0.662 1.459 2.048", "O -1.478 2.896 -0.244", "O -1.727 -0.863 2.661", "O 1.943 0.544 -0.105", "H -1.300 -1.447 0.086", "H 0.008 -3.581 -2.028", "H 1.669 -2.969 -3.660", "H -0.493 -1.911 -3.687", "H 0.722 0.970 2.954", "H -1.107 2.560 -1.077", "H 1.532 1.276 1.496", "H -1.114 2.229 0.402", "H -1.249 -0.163 2.131", "H 0.584 2.469 2.241", "H -2.550 -0.439 2.942", "H 2.095 1.308 -0.678"], "intermediate 2": ["O 0.861 2.892 0.171", "Si -0.165 1.529 -0.203", "F -1.629 2.420 0.050", "F -0.221 1.993 -1.879", "O -1.090 0.074 -0.572", "Si -2.684 -0.230 -0.535", "O 1.397 0.569 -0.601", "N 1.242 -0.579 -1.375", "O -0.096 1.032 1.493", "O 2.175 -2.539 0.395", "O 0.390 -1.475 2.137", "H 0.220 -0.779 -1.427", "H -2.883 -1.660 -0.901", "H -3.283 -0.026 0.812", "H -3.460 0.587 -1.508", "H 1.717 -1.379 -0.896", "H 1.549 -2.178 1.078", "H 1.626 -0.441 -2.320", "H 0.457 1.631 2.011", "H 3.061 -2.376 0.752", "H 1.080 3.390 -0.627", "H 0.196 -0.522 1.872", "H -0.461 -1.933 2.074"], "saddle 3": ["O -0.277 1.503 1.923", "Si -0.330 -0.191 1.768", "F -0.263 -1.769 1.167", "F -1.257 -0.581 3.076", "O 0.772 0.364 -0.711", "Si 2.231 1.045 -0.634", "O -1.714 0.032 0.640", "N -1.593 1.076 -0.280", "O 1.273 -0.321 2.314", "O 0.292 -1.738 -2.207", "O -2.304 -2.020 -1.232", "H -0.563 0.986 -0.666", "H 2.660 1.615 -1.952", "H 2.304 2.176 0.340", "H 3.300 0.076 -0.246", "H -1.741 1.982 0.183", "H 0.366 -1.446 -3.127", "H -2.302 0.939 -1.011", "H 1.644 -1.208 2.211", "H 0.512 -0.923 -1.653", "H 0.582 1.832 2.218", "H -2.171 -1.441 -0.453", "H -1.422 -1.989 -1.669"], "the products' complex": ["O -0.162 -0.773 -3.678", "Si 0.093 -0.028 -2.201", "F 1.628 0.301 -1.680", "F 0.088 1.483 -3.006", "O 0.999 0.407 1.464", "Si 1.686 1.849 1.063", "O 0.131 -1.620 -1.453", "N 0.463 -1.680 -0.070", "O -1.150 0.476 -1.189", "O -2.683 -0.780 0.751", "O -1.201 0.017 3.029", "H 0.825 -0.342 0.776", "H 0.875 2.614 0.083", "H 1.763 2.632 2.322", "H 3.061 1.684 0.526", "H 1.231 -2.354 0.005", "H -2.210 -0.546 1.579", "H -0.339 -2.118 0.396", "H -1.411 1.400 -1.313", "H -2.142 -0.363 0.043", "H -0.195 -1.739 -3.614", "H -0.363 0.183 2.530", "H -0.989 -0.706 3.639"], "saddle 4": ["O -0.791 2.862 -0.350", "Si -0.941 1.974 -1.671", "F -1.549 2.993 -2.777", "F -2.112 0.870 -1.643", "O 0.380 1.394 -2.403", "Si 1.604 0.326 -2.049", "O 0.073 0.284 0.115", "N 0.454 1.247 1.087", "O -2.243 -0.667 1.102", "O 1.143 -1.920 0.966", "O -0.874 -2.681 2.629", "H -0.238 2.346 0.426", "H 2.470 0.764 -0.932", "H 1.137 -1.070 -1.927", "H 2.447 0.383 -3.277", "H 0.139 0.933 2.012", "H 1.480 1.293 1.124", "H -1.898 -1.376 1.683", "H -1.421 -0.296 0.674", "H 1.278 -2.509 0.210", "H 0.731 -1.073 0.574", "H -1.163 -3.578 2.403", "H -0.106 -2.498 2.026"], "intermediate 3": ["O 2.805 1.088 1.244", "Si 1.388 0.465 0.616", "F 2.010 -1.139 0.711", "F 0.736 2.030 0.586", "O 1.201 0.330 -1.044", "Si 1.699 -0.815 -2.126", "O 0.133 -0.109 1.612", "N -1.013 0.677 1.965", "O -1.292 1.396 -1.979", "O -1.228 -2.317 0.480", "O -2.770 0.046 -0.024", "H -0.708 1.655 2.001", "H 1.366 -0.290 -3.473", "H 3.164 -1.030 -2.044", "H 0.997 -2.104 -1.930", "H -1.216 0.399 2.929", "H -0.610 -1.695 0.917", "H -2.221 0.342 0.768", "H -0.399 1.149 -1.665", "H -1.940 -1.718 0.182", "H 3.474 0.412 1.426", "H -3.686 0.279 0.187", "H -1.890 0.948 -1.340"], "saddle 5": ["O 1.768 1.246 -0.547", "Si 2.167 -0.208 -0.031", "F 3.639 -0.508 -0.633", "F 2.530 -0.248 1.532", "O -0.263 0.047 1.332", "Si -0.251 -0.479 2.850", "O 1.384 -1.537 -0.566", "N -0.040 -1.643 -0.752", "O -2.110 1.543 0.353", "O -0.618 -0.441 -3.138", "O -0.418 1.913 -1.739", "H 0.883 1.495 -0.988", "H -1.623 -0.506 3.458", "H 0.273 -1.877 2.983", "H 0.574 0.356 3.781", "H -0.217 -2.641 -0.609", "H -0.434 -1.132 0.068", "H -2.195 2.331 0.910", "H -1.398 0.965 0.805", "H -1.507 -0.693 -3.429", "H -0.459 -0.961 -2.291", "H -1.109 1.851 -1.030", "H -0.576 1.127 -2.319"]}, "run_times": ["search by a learned potential (OrbMol-v2) plus a model of solvation, 2 runs (13 to 23 atoms): 217 to 1,237 s each on 16 vCPUs (AMD EPYC, Intel Xeon).", "convergence of saddles, with the descents to their ends, by B3LYP-D4 in C-PCM water, in PySCF, 9 runs (23 atoms): 237 to 3,550 s each on 8 vCPUs (AMD EPYC).", "relaxation of the lowest candidates by B3LYP-D4 in C-PCM water, in PySCF, 5 runs (23 atoms): 282 to 398 s each on 8 vCPUs (AMD EPYC, Intel Xeon).", "vibrations by B3LYP-D4 in C-PCM water, in PySCF, 10 runs (23 atoms): 441 to 735 s each on 16 vCPUs (AMD EPYC, Intel Xeon).", "def2-TZVPD single points in PySCF, in four functionals in SMD water, and in ωB97M-V also in C-PCM and a vacuum, 18 runs (5 to 23 atoms): 28 to 984 s each on 4 vCPUs (AMD EPYC, Intel Xeon).", "search by a learned potential (OrbMol-v2) plus a model of solvation, 4 runs (5 to 10 atoms): 18 to 237 s each on 4 vCPUs (AMD EPYC, Intel Xeon).", "relaxation of the lowest candidates by B3LYP-D4 in C-PCM water, in PySCF, 5 runs (5 to 13 atoms): 17 to 294 s each on 4 vCPUs (AMD EPYC).", "vibrations by B3LYP-D4 in C-PCM water, in PySCF, 5 runs (5 to 13 atoms): 15 to 181 s each on 4 vCPUs (AMD EPYC, Intel Xeon)."]}